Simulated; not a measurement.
{"formula": "Y3Mg3RhPtCu", "space_group": "P-6", "property": "surface energy and work function", "of": {"face": "(1 1 -2 0)", "terminations": ["Mg, with 2 Y at 0.26 Å beneath it as cut", "2 Mg, with RhPtCu at 0.90 Å beneath it as cut"]}, "method": {"name": "r²SCAN on a slab", "program": "dft", "known_error": "In our r²SCAN tests, work functions were 0.2 eV too low on average and up to 0.7 (37 faces of 16 crystals), and five elements' mean surface energies within 21% of measurement; compounds' are untested."}, "notes": ["The surface stress is rough: in our test on one face of a metal, it went from 0.8 to 1.9 N/m with the mesh and the thickness.", "The cut breaks 19.7 Y–Mg (3.21 to 3.35 Å), 3.9 Mg–Pt (2.86 Å), 3.9 Mg–Rh (2.87 Å), 3.9 Y–Pt (3.01 Å), 3.9 Y–Rh (2.95 Å) and 2.0 Y–Cu (3.09 Å) bonds per nm², for the two new faces together.", "The slab's two sides differ, so its energy and stress are their means, and any pair of numbers is in the order of the terminations.", "The slab is bare and stoichiometric. A learned potential (PET-OMat) chose its cut and starting positions, from which r²SCAN relaxed it, with its middle held. A reconstruction may have been missed, and no other thickness was tried.", "The values leave out spin–orbit coupling."], "values": {"mean_surface_energy_J_per_m2": 1.13, "work_function_eV": [3.11, 3.41], "mean_tensile_surface_stress_averaged_over_directions_N_per_m": 1.3, "outer_atoms_move_out_from_slab_middle_A": [{"Mg": 0.02}, {"Mg": 0.02}]}, "structure": {"cell": {"a": 7.417, "c": 3.955}, "sites": [["Y", "3j", 0.0799, 0.3278, 0], ["Mg", "3k", 0.4234, 0.3344, 0.5], ["Rh", "1b", 0, 0, 0.5], ["Pt", "1d", "1/3", "2/3", 0.5], ["Cu", "1e", "2/3", "1/3", 0]], "relaxed_in": "r²SCAN", "starting_structure": "a calculated one from the Open Quantum Materials Database", "slab": {"atoms": 27, "thickness_A": 11.1, "surface_cell": {"a": 3.95, "b": 12.85, "gamma": 90.0}}}, "ground_state": {"method": "r²SCAN", "program": "dft", "energy_above_hull_meV_per_atom": 1, "magnetic_order": "none"}, "notes_on_the_results": {"notes": ["Another cut of this face gives 1.18 J/m², as the mean of its two sides."]}, "run_times": {"this_property": ["The learned potential PET-OMat, first guess at the structure, which DFT may not use (9 atoms): 8 s on 4 vCPUs (Intel Xeon).", "The learned potential PET-OMat, screening and relaxations of candidate slabs, 3 runs (at most 112 atoms): from 26 s (1 face) to 4.1 min (12 faces) on 16 vCPUs (AMD EPYC), summing to 5.3 min.", "r²SCAN relaxation in a fixed cell, 5 runs (cell with vacuum): from 28 s (27 atoms, 25 k-points, 5 steps) to 5.3 min (54 atoms, 20 k-points, 4 steps) on 16 vCPUs (Intel Xeon), summing to 9.4 min.", "r²SCAN single point, 10 runs: from 12 s (9 atoms, 1,088 k-points) to 2.6 min (54 atoms, 42 k-points, cell with vacuum) on 16 vCPUs (Intel Xeon), summing to 12 min.", "Together these used 7.0 vCPU-hours.", "These runs were for 5 cuts of its faces together."]}}